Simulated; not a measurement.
{"step": "TiHI3* + H* → TiI3* + H2*", "face": "γ-TiAl(110)", "about": "Part of a network of reactions for the thermal atomic layer deposition of TiAl on itself. The slab was cut from the crystal at rev-vdW-DF2's lattice (a = 2.808, c = 4.064 Å), and is 8.4 Å thick, with its lowest 57% of atoms held and Al outermost. Its indices are those of the usual four-atom cell, whose a is √2 times that one. In rev-vdW-DF2 it had the lowest surface energy, by only 1 to 3%, of 8 endings of 5 low-index faces that aren't polar, each in its smallest cell, at chemical potentials midway between those of the film's equilibria with its two neighbouring solids. In rev-vdW-DF2's tests of this slab with Cl, CO and an adatom, a finer k-mesh than the energies' moved an energy of adsorption by up to 0.02 eV (1.3%), a wider cell (where the site was the same) by 0.02 eV (1.4%), and more held layers by 0.09 eV (6.0%), where the percentages are of those energies' mean size. The film is taken to be this form of the crystal, though it may grow in another, or be amorphous. The clean slab has no moment in rev-vdW-DF2, but r²SCAN+rVV10 has a magnetic state that is 5 meV an atom lower, which isn't used.", "method": "Plane-wave PAW DFT in our DFT code. rev-vdW-DF2 made the structures and vibrations, from starts that learned potentials proposed, and r²SCAN+rVV10, optB88-vdW and RPBE are single points on those structures. optB88-vdW is close kin to rev-vdW-DF2, so their agreement shows little, and RPBE has no dispersion, so it binds large fragments too weakly. A star marks what is adsorbed. Each fragment is alone in its cell on a clean face, where a film that grows is crowded and rough. Energies are electronic, with no zero-point energy unless they say so. The slab is Al48Ti36, with its lowest 48 atoms held, in a cell of 1.37 nm² by 25 Å, with a dipole correction. Its k-mesh is 2×2 shifted for structures and 3×3 for energies, which are extrapolated from a Gaussian smearing of 0.2 eV. Each energy had a search for lower electronic states. rev-vdW-DF2's also tested for a magnet, and the other methods have spin only where it found one. Wavenumbers are with the slab held still, so by the reduced mass the stretch of a bond to one of its atoms is too low, by up to about half where that atom is much the lighter. Reactants and products are each at their lowest found, and apart, from runs that aren't among those timed here. For a metal complex that any cycle doses, a whole silane, H2, O2, O3 and N2O, that is only among the forms in which it lands from the gas. Atoms count as bonded within 1.22 times the sum of their covalent radii plus 0.1 Å, and hollows of different stacking aren't told apart.", "search": "The learned potential PET-MAD began 18 scans and 40 guesses with the bonds half made, and refined the lowest. Another learned potential climbed from 32 copies of the lowest tops. DFT tried 2 of the lowest paths, and a lower one may exist. Moves between sites and conformers are taken to be faster than the step. One calculator jumped between all these structures, which is the likely cause of any warning on its trajectory's energy.", "known_errors": ["Against 15 barriers of small molecules on Ru, Rh, Ir and NiAl, derived from measurements (three are those of functionals that match molecular beams, one of them RPBE), the mean absolute error was 0.41 eV (46% of the mean size) in rev-vdW-DF2, 0.50 (55%) in r²SCAN+rVV10, 0.35 (39%) in optB88-vdW and 0.16 (18%) in RPBE. On average rev-vdW-DF2 put the 7 from the gas 0.56 eV (77%) too low, the 5 splittings on the surface 0.29 eV (31%) too low and the 3 recombinations 0.28 eV (22%) too high. In rev-vdW-DF2, 29 differences between them of over 0.2 eV (0.87 on average) were 58% off, and 86% had the right sign. So rev-vdW-DF2 missed our pass mark (0.2 eV and 25%, with differences under 50% off and 85% right in sign). RPBE met it. Trends between faces are barely tested. No measured case had a halogen, a precursor or a large ligand, or was on Mo or a silicide.", "In all 26 whole reactions that were checked against tabulated enthalpies (of metal halides, carbonyls and RuO₄), all four methods put the way from the gaseous precursor to the film too far uphill, by a mean 1.6 to 1.9 eV a molecule (47% to 57% of the mean size). Their spread doesn't show this error, and how it's shared among the steps is unknown.", "A random 162 steps were searched again on PET-MAD alone, about three times as hard and from another seed. In rev-vdW-DF2 its top was over 0.1 eV lower (about 14% of a typical barrier) in 24, and that much higher in 11. Only 10 of the lower ones were converged saddles that lead to the products, and those were at most 0.5 eV lower.", "As a test of the program alone, VASP made r²SCAN+rVV10 single points on the same structures for 1099 steps of smaller fragments without spin. Its barriers differed from our DFT code's by a mean 0.004 eV (0.6% of their mean size), and by at most 0.03."], "outcome": "The top is a saddle that was converged on DFT's forces, with a negative curvature along its mode. DFT relaxations from its two sides gave the structures before and after it. Those could stop at 0.05 eV/Å, so either may be a shelf and no true minimum. It's the highest point of a path of several stages, not all of which DFT followed.", "top_above_the_reactants_eV": {"rev-vdW-DF2": 1.38, "r²SCAN+rVV10": 1.45, "optB88-vdW": 1.42, "RPBE": 1.32, "range": "0.13 eV, 9% of their mean size (0.07 eV without RPBE)"}, "reaction_energy_eV": {"rev-vdW-DF2": 1.0, "r²SCAN+rVV10": 1.15, "optB88-vdW": 0.99, "RPBE": 0.77, "range": "0.38 eV, 39% of their mean size (0.16 eV without RPBE)", "signs": "agree"}, "rates": {"about": "By transition-state theory, at kT/h over the highest in free energy of the top and the two sides, with no tunnelling, diffusion or count of equivalent paths. Where two fragments meet, a constant is per site, and is to be multiplied by both coverages. The adsorbate's atoms vibrate harmonically on a rigid slab, with imaginary modes and those under 50 cm⁻¹ raised to that, which understates the entropy of what is loosely bound.", "°C": [200, 300, 400], "forward": {"rev-vdW-DF2_zero_point_change_to_the_top_eV": -0.06, "rev-vdW-DF2_prefactor_over_the_top_at_300_°C_per_s": "1.4e+13", "log10_rate_constant_per_s": {"rev-vdW-DF2": [-1.1, 1.5, 3.3], "r²SCAN+rVV10": [-1.8, 0.9, 2.8], "optB88-vdW": [-1.4, 1.2, 3.0], "RPBE": [-0.4, 2.1, 3.8], "range": [1.4, 1.2, 1.0], "range_without_RPBE": [0.7, 0.6, 0.5]}}, "backward": {"rev-vdW-DF2_zero_point_change_to_the_top_eV": 0.02, "rev-vdW-DF2_prefactor_over_the_top_at_300_°C_per_s": "8.2e+09", "log10_rate_constant_per_s": {"rev-vdW-DF2": [5.8, 6.3, 6.7], "r²SCAN+rVV10": [6.7, 7.1, 7.4], "optB88-vdW": [5.3, 6.0, 6.4], "RPBE": [4.1, 5.0, 5.6], "range": [2.6, 2.1, 1.8], "range_without_RPBE": [1.4, 1.1, 1.0]}}}, "in_rev-vdW-DF2": {"apart": {"TiHI3*": "Ti to 4 Al and 1 Ti; H to 1 Al; I to 1 Al (×3)", "H*": "H to 1 Al and 2 Ti", "TiI3*": "Ti to 4 Al and 1 Ti; I to 1 Al (×3)", "H2*": "no bond to the slab"}, "along_the_path": {"before": {"eV_against_the_top_on_the_structures_mesh": -0.1, "parting_Ti1–H2_Å": 1.82, "forming_H2–H6_Å": 1.86, "bonded": "Ti to 4 Al and 1 Ti; H to 1 Al; I to 1 Al (×2); I to 2 Al"}, "top": {"eV_against_the_top_on_the_structures_mesh": 0.0, "parting_Ti1–H2_Å": 1.8, "forming_H2–H6_Å": 1.2, "bonded": "Ti to 4 Al and 1 Ti; H to 1 Al; I to 1 Al (×2); I to 2 Al"}, "after": {"eV_against_the_top_on_the_structures_mesh": -0.12, "parting_Ti1–H2_Å": 1.96, "forming_H2–H6_Å": 0.83, "bonded": "Ti to 4 Al and 1 Ti; I to 1 Al (×2); I to 2 Al"}}, "at_the_top": {"bonds_to_the_slab_Å": {"Ti1–Al(s)": [2.69, 2.94, 2.95, 3.11], "Ti1–Ti(s)": [2.81], "H2–Al(s)": [1.92], "I3–Al(s)": [2.69], "I4–Al(s)": [2.83, 3.0], "I5–Al(s)": [2.73]}, "own_bonds_Å": {"Ti1–H2": 1.8, "Ti1–I3": 2.91, "Ti1–I4": 2.93, "Ti1–I5": 2.9, "Ti1–H6": 1.74}, "bader_charge_e": -1.43, "bader_charges_e": {"Ti1": 1.16, "H2": -0.48, "I3": -0.62, "I4": -0.6, "I5": -0.66, "H6": -0.24}, "work_function_eV": {"clean": 4.29, "with_it": 4.72}, "d_band_centre_of_the_bonded_atoms_when_clean_eV": 1.13, "largest_move_of_a_slab_atom_Å": 0.17, "wavenumbers_cm-1": "808i 23 32 37 57 64 76 87 99 103 155 192 213 608 667 796 1459 1604", "structure_Å": "Ti1 0.00 0.00 1.55; H2 -1.40 1.05 1.97; I3 -1.85 -1.88 2.78; I4 1.54 2.32 2.44; I5 2.02 -1.60 2.88; H6 -0.74 0.77 2.92; Ti(s) 0.13 -0.26 -1.25; Al(s) 2.25 1.09 -0.01; Al(s) -1.98 1.16 0.14; Al(s) 2.23 -1.67 0.16; Al(s) -1.97 -1.66 0.10; Al(s) 2.18 3.95 0.01"}}, "run_times": ["a search for a fragment's poses with the learned potential PET-MAD (89 atoms): 659 s on 16 vCPUs (Intel Xeon).", "a search for a step's saddles with the learned potential PET-MAD (90 atoms): 1,638 s on 16 vCPUs (AMD EPYC).", "rev-vdW-DF2 search for a saddle and its ends in our DFT code, with the learned potential PET-MAD choosing the steps (90 atoms): 3,096 s on 16 vCPUs (Intel Xeon).", "rev-vdW-DF2 relaxation of a slab in our DFT code (84 atoms): 24 s on 16 vCPUs (AMD EPYC).", "rev-vdW-DF2 single point on a slab in our DFT code, with a search for lower electronic states, 3 runs (84 to 90 atoms): 22 to 834 s each on 16 vCPUs (AMD EPYC, Intel Xeon).", "r²SCAN+rVV10 single point on a slab in our DFT code, with a search for lower electronic states, 2 runs (84 to 90 atoms): 85 to 659 s each on 16 vCPUs (AMD EPYC, Intel Xeon).", "optB88-vdW single point on a slab in our DFT code, with a search for lower electronic states, 2 runs (84 to 90 atoms): 35 to 50 s each on 16 vCPUs (AMD EPYC).", "RPBE single point on a slab in our DFT code, with a search for lower electronic states, 2 runs (84 to 90 atoms): 26 to 42 s each on 16 vCPUs (AMD EPYC).", "searches for saddles and their ends with a learned potential, and not DFT (90 atoms): 8 s on one shared H100.", "rev-vdW-DF2 force constants of an adsorbate by finite differences in our DFT code (90 atoms): 923 s on 16 vCPUs (AMD EPYC)."]}